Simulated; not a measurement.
{"formula": "SrLa3Mn4O12", "space_group": "Im-3m", "property": "magnetic ordering temperature, exchange couplings and magnons", "method": {"name": "r²SCAN linear response, with a classical Monte Carlo", "program": "The DFT code and UppASD 6.0.2"}, "notes": ["The spins are turned slightly, with all the electrons free to relax, and the energy is mapped on E = −Σ J e·e over pairs of unit vectors, so a positive J favours parallel spins.", "The response leaves out the U with which the crystal was relaxed.", "The Curie–Weiss temperature is much rougher than an ordering temperature, and can have the wrong sign where couplings compete.", "A coupling's neighbours are the number of such pairs that an atom of its first site has, on average.", "The remaining notes are on the crystal's structure and ground state.", "r²SCAN+U can choose the wrong magnetic order, or give one to a crystal that really has none."], "caution": "Some of these results are doubtful; see the notes after them.", "values": {"curie_temperature_K": 481, "mean_field_temperature_K": 601, "curie_weiss_temperature_K": 601, "model_keeps_the_order": true, "magnon_bandwidth_meV": 133, "spin_wave_stiffness_meV_Å2": 323, "exchange_stiffness_pJ_per_m": 8.3, "mean_spins_with_what_they_induce_μB": {"Mn": 3.75}, "chief_couplings": [{"pair": "Mn–Mn", "distance_Å": 3.88, "neighbours": 6, "J_meV": 20.7}, {"pair": "Mn–Mn", "distance_Å": 5.49, "neighbours": 6, "J_meV": -0.46}, {"pair": "Mn–Mn", "distance_Å": 5.49, "neighbours": 6, "J_meV": 0.19}, {"pair": "Mn–Mn", "distance_Å": 7.77, "neighbours": 6, "J_meV": 5.6}]}, "measured": ["Measured on La0.75Sr0.25MnO3 (alloy, perovskite, R-3c): Curie temperature 353 K.", "Measured on La0.75Sr0.25MnO3 (alloy, R-3c): Curie temperature 340 K (approximate)."], "structure": {"cell": {"a": 7.768}, "sites": [["Sr", "2a", 0, 0, 0], ["La", "6b", 0, 0.5, 0.5], ["Mn", "8c", 0.25, 0.25, 0.25], ["O", "24h", 0, 0.2537, 0.2537]], "relaxed_in": "r²SCAN+U (U = 1.7 eV on Mn)", "starting_structure": "a calculated one from the Alexandria database"}, "ground_state": {"method": "r²SCAN+U", "program": "dft", "energy_above_hull_meV_per_atom": 16, "magnetic_order": "ferromagnetic"}, "notes_on_the_results": {"notes": ["An oxide or a halide without a gap is often a false metal, whose couplings can be far from the real crystal's.", "In this calculation it is a metal.", "All of one atom's couplings add up to: Mn +155 meV. The model fades them out between 12 and 24 Å, and each sum is of the faded ones, though the chief couplings are given whole.", "In the model this order is stable against every small turn, so no spiral, canting or other order lies lower.", "The magnons are from linear spin-wave theory without anisotropy. The higher magnons would be broadened by the electrons' spin flips.", "The response is on a k-mesh of 512 points, with a smearing of 0.1 eV.", "A metal's distant couplings converge slowly. In our test on 142 metals of up to 16 atoms, by the force theorem, a k-mesh 1.5 times as fine, with the couplings faded out by 36 Å, changed the mean-field temperature by a median 1%. It changed those stiffnesses and magnon speeds that we would give as values by a median 3%, and one in ten by over 14%, and it reversed the order's stability against small turns in 9 of the metals.", "The remaining notes are on the crystal's structure and ground state.", "The crystal lies 16 meV per atom above another structure of this formula, one from the Materials Project in space group R-3c.", "The Mn ions lie on a symmetry axis and, by a rough count from the net moment, may have their d level partly filled, and no run started from a Jahn–Teller distortion that alternates from ion to ion. So r²SCAN+U could have missed a gap that needs such a distortion, or an order of the orbitals or charges.", "The crystal comes out as a metal with its U, which suits insulators: a U favours moments, and an order of charges or orbitals that would open a gap can be missed."]}, "run_times": {"this_property": ["r²SCAN single point (20 atoms, 4×4×4 k-mesh, spin-polarised, light settings): 14 s on 4 vCPUs (AMD EPYC).", "r²SCAN single point with exchange couplings (20 atoms, 8×8×8 k-mesh, spin-polarised): 8.7 min on 4 vCPUs (Intel Xeon).", "UppASD, classical Heisenberg Monte Carlo temperature scan with the model's ground state and spin waves (4 spins and 2,040 couplings per cell, supercells of some thousands of spins): 6.1 min on 2 vCPUs (AMD EPYC).", "Together these used 48 vCPU-minutes."]}}